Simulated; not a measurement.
{"formula": "Hf4Co2In3Ga2", "space_group": "P2/m", "property": "Bader charges", "method": {"name": "r²SCAN, with Bader's analysis of the density", "program": "our DFT code", "known_error": "In our tests on over 100 crystals, our DFT code's and VASP's mean charges of an element differed by 0.01 e in the median, and by about 0.3 e at most, in perchlorates, where our DFT code's match a calculation with all the electrons."}, "notes": ["Sites are numbered by element in the order of the structure's list, and are given only where an element's atoms differ by 0.05 e or more.", "A Bader charge is not an oxidation state: in a salt it's usually smaller, and in an alloy it also counts how the atoms share the space.", "Our own script averages the atoms' charges, and gives any maximum of the density on a bond between two like atoms of a non-metal or metalloid to those atoms.", "Electrons between the atoms, as in an electride, count as an atom's unless the density has a maximum there.", "The values leave out spin–orbit coupling.", "The remaining notes are on the crystal's structure and ground state.", "r²SCAN puts the magnetic metals Cr, Fe and Co too low in energy beside many of their compounds, so one that has been made can seem unstable, most of all where that element is among its competing phases.", "r²SCAN can give a metal moments that are too large, or that the real one lacks, and can choose the wrong order."], "values": {"mean_charges_e": {"Hf": 1.35, "Co": -1.31, "In": -0.45, "Ga": -0.72}, "charges_of_unlike_sites_e": {"Hf1": 1.4, "Hf2": 1.3, "In1": -0.39, "In2": -0.48}, "mean_basin_volumes_Å3": {"Hf": 15.2, "Co": 16.2, "In": 23.8, "Ga": 20.1}}, "structure": {"cell": {"a": 7.337, "b": 3.194, "c": 8.757, "beta": 92.41}, "sites": [["Hf", "2m", 0.2993, 0, 0.5722], ["Hf", "2m", 0.332, 0, 0.1366], ["Co", "2n", 0.4282, 0.5, 0.3605], ["In", "1b", 0, 0.5, 0], ["In", "2n", 0.0494, 0.5, 0.332], ["Ga", "2n", 0.3451, 0.5, 0.8563]], "relaxed_in": "r²SCAN", "starting_structure": "a calculated one, made by putting other elements into a structure from the Materials Project or the Crystallography Open Database and relaxing it with the learned potential PET-OMat"}, "ground_state": {"method": "r²SCAN", "program": "our DFT code", "energy_above_hull_meV_per_atom": 33, "magnetic_order": "antiferromagnetic"}, "run_times": {"this_property": ["Our DFT code, r²SCAN single point with Bader charges (22 atoms, 240 k-points, spin-polarised): 4.5 min on 16 vCPUs (AMD EPYC)."]}}